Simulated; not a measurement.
{"material": "amorphous Mg₀.₈Al₀.₂O₁.₁ on Ge", "family": "amorphous insulators on silicon, germanium and other cubic channels", "design": {"channel": "Ge", "host": "Mg", "guest": "Al", "share": 0.2, "nitrogen": 0}, "what": "one periodic stack of amorphous Mg₀.₈Al₀.₂O₁.₁ and Ge(001), with two interfaces", "formula": "Al16Mg64Ge88O104", "method": "A stack is periodic, with two abrupt interfaces on Ge(001), and has no native oxide, interlayer, hydrogen or fixed charge. The insulator has just enough extra anions to take the electrons of the faces' cut bonds. The insulator was melted and quenched between the faces by the learned potential PET-MAD, with every mass set to 25 u, under restraints that keep the channel whole, its back bonds free of anions, the anions apart and the film unpolarised. Then r²SCAN relaxed it for up to about eight steps at one k-point, with the channel's inner planes held, and lined up the two sides by the potentials at their atoms. The insulator's edges are medians over 6 cells of the glass alone, which PET-MAD quenched and r²SCAN relaxed. They are from PBE0 with 1/ε∞ of exact exchange, in one snapshot of PET-MAD's zero-point and 300 K vibrations. The channel's edges are HSE06's at r²SCAN's lattice, with the valence edge raised as spin–orbit coupling raises r²SCAN's. The code is our DFT code, but for the channel's lattice and spin–orbit shift and the glass's ε∞, which are VASP's.", "check_against_measurements": {"summary": "This method failed its check, against internal photoemission from one group on 12 channels and photoemission from seven groups on silicon. Between channels, a change in the insulator's conduction edge over the channel's valence edge was 0.68 eV off (root mean square), where 0.5 was allowed and predicting no change gives 0.70. A change of insulator was 0.69 eV off for electrons, against 0.64, and 0.87 for holes, against 0.92. Without silica, both were about twice as far off as predicting no change. Against internal photoemission, the conduction edges of insulators other than silica lay 0.5 eV too low on silicon, on average, and 0.5 eV too high on germanium. Barriers for holes were 0.7 eV too high on average, and Al₂O₃'s and HfO₂'s on silicon 0.9 to 2.3 eV too high. Nine of the alloy channels weren't compared, SiGe among them. The channel's gap, which the barrier for electrons subtracts, is unchecked, as are the density, the permittivity and the bonds.", "properties": {}}, "caveats": ["The potential feels no long-range field, and it sets where the ions near the interface end up, and so the interface's dipole. Melting eight pairs again in r²SCAN moved their mean barriers by up to 0.7 eV, and the standard errors leave that out.", "A stack has a gap if r²SCAN gives it over 0.3 eV at its one k-point. The others are averaged in, and the mean is unsound if they are the majority.", "By our own rule, a cell is partly crystallised if its cations' strongest Bragg peak is over half a perfect crystal's. Glassy ones have 0.15 to 0.4 of it, and some lie between.", "The hybrid's gaps of these glasses can miss those of real films by about 2 eV either way. Silica's is 9.9 eV against a measured 8.9 (Afanas'ev and Stesmans, 2000)."], "this_stack": {"electron_barrier_ev": 2.729, "hole_barrier_ev": 2.723, "r2scan_gap_at_one_k_point_ev": 0.917}, "mean_of_all_stacks": {"electron_barrier_ev": 2.696, "hole_barrier_ev": 2.753, "percent_with_a_gap": 80.0}, "partly_crystallised": false, "strongest_bragg_peak_of_the_cations": 0.233, "mean_atom_of_the_channel_faces": {"bonds_to_insulator_anions": 2.0, "bonds_to_insulator_cations": 0.312, "bonds_along_the_face": 0.0, "share_with_under_four_bonds": 0.0}, "largest_force_left_ev_angstrom": 0.058, "quench_ps": 14.7, "structure_from_learned_potential": {"lattice_angstrom": [[11.361, 0.0, 0.0], [0.0, 11.361, 0.0], [0.0, 0.0, 33.516]], "sites_fractional": [["Ge", 0.986, 0.9786, 0.4272], ["Ge", 0.2706, 0.2859, 0.4242], ["Ge", 0.9843, 0.5034, 0.42], ["Ge", 0.282, 0.77, 0.4324], ["Ge", 0.4909, 0.9973, 0.4283], ["Ge", 0.7812, 0.2677, 0.4238], ["Ge", 0.4914, 0.5034, 0.4281], ["Ge", 0.7765, 0.7722, 0.4117], ["Ge", 0.1284, 0.3856, 0.3814], ["Ge", 0.378, 0.1338, 0.3851], ["Ge", 0.1363, 0.8752, 0.3871], ["Ge", 0.3803, 0.6343, 0.3836], ["Ge", 0.6292, 0.3806, 0.3862], ["Ge", 0.8854, 0.124, 0.3822], ["Ge", 0.6243, 0.8908, 0.3813], ["Ge", 0.8826, 0.6314, 0.3726], ["Ge", 0.0061, 0.2529, 0.3398], ["Ge", 0.2529, 0.0045, 0.3421], ["Ge", 0.0153, 0.7597, 0.3382], ["Ge", 0.2549, 0.5087, 0.3399], ["Ge", 0.5053, 0.2544, 0.3415], ["Ge", 0.7539, 0.0076, 0.3391], ["Ge", 0.5041, 0.7556, 0.34], ["Ge", 0.7477, 0.499, 0.3388], ["Ge", 0.125, 0.125, 0.2966], ["Ge", 0.375, 0.375, 0.2966], ["Ge", 0.125, 0.625, 0.2966], ["Ge", 0.375, 0.875, 0.2966], ["Ge", 0.625, 0.125, 0.2966], ["Ge", 0.875, 0.375, 0.2966], ["Ge", 0.625, 0.625, 0.2966], ["Ge", 0.875, 0.875, 0.2966], ["Ge", 0.0, 0.0, 0.2542], ["Ge", 0.25, 0.25, 0.2542], ["Ge", 0.0, 0.5, 0.2542], ["Ge", 0.25, 0.75, 0.2542], ["Ge", 0.5, 0.0, 0.2542], ["Ge", 0.75, 0.25, 0.2542], ["Ge", 0.5, 0.5, 0.2542], ["Ge", 0.75, 0.75, 0.2542], ["Ge", 0.125, 0.375, 0.2119], ["Ge", 0.375, 0.125, 0.2119], ["Ge", 0.125, 0.875, 0.2119], ["Ge", 0.375, 0.625, 0.2119], ["Ge", 0.625, 0.375, 0.2119], ["Ge", 0.875, 0.125, 0.2119], ["Ge", 0.625, 0.875, 0.2119], ["Ge", 0.875, 0.625, 0.2119], ["Ge", 0.0, 0.25, 0.1695], ["Ge", 0.25, 0.0, 0.1695], ["Ge", 0.0, 0.75, 0.1695], ["Ge", 0.25, 0.5, 0.1695], ["Ge", 0.5, 0.25, 0.1695], ["Ge", 0.75, 0.0, 0.1695], ["Ge", 0.5, 0.75, 0.1695], ["Ge", 0.75, 0.5, 0.1695], ["Ge", 0.125, 0.125, 0.1271], ["Ge", 0.375, 0.375, 0.1271], ["Ge", 0.125, 0.625, 0.1271], ["Ge", 0.375, 0.875, 0.1271], ["Ge", 0.625, 0.125, 0.1271], ["Ge", 0.875, 0.375, 0.1271], ["Ge", 0.625, 0.625, 0.1271], ["Ge", 0.875, 0.875, 0.1271], ["Ge", 0.0007, 0.9974, 0.0839], ["Ge", 0.2567, 0.2478, 0.083], ["Ge", 0.0074, 0.4947, 0.082], ["Ge", 0.2504, 0.7527, 0.0856], ["Ge", 0.5004, 0.9982, 0.0842], ["Ge", 0.7538, 0.2481, 0.0845], ["Ge", 0.4952, 0.4992, 0.0868], ["Ge", 0.7602, 0.7448, 0.0844], ["Ge", 0.1474, 0.3799, 0.0383], ["Ge", 0.3755, 0.1166, 0.0396], ["Ge", 0.1266, 0.8706, 0.042], ["Ge", 0.3817, 0.6332, 0.0456], ["Ge", 0.6106, 0.3648, 0.0469], ["Ge", 0.8872, 0.1315, 0.0411], ["Ge", 0.6388, 0.8787, 0.0456], ["Ge", 0.8813, 0.6184, 0.0393], ["Ge", 0.039, 0.2325, 0.9991], ["Ge", 0.2328, 0.0072, 0.9976], ["Ge", 0.0268, 0.7298, 0.9966], ["Ge", 0.2596, 0.5346, 0.9955], ["Ge", 0.5132, 0.2303, 0.9985], ["Ge", 0.7446, 0.0164, 0.0025], ["Ge", 0.5318, 0.7358, 0.0071], ["Ge", 0.7194, 0.5036, 0.0081], ["O", 0.5119, 0.0217, 0.9069], ["O", 0.7669, 0.9963, 0.8686], ["O", 0.0863, 0.6296, 0.8775], ["Mg", 0.1625, 0.7633, 0.6085], ["Mg", 0.9492, 0.3269, 0.5677], ["O", 0.3729, 0.4015, 0.44], ["O", 0.8349, 0.7964, 0.6786], ["Mg", 0.8762, 0.8264, 0.562], ["Mg", 0.6685, 0.2648, 0.6358], ["Mg", 0.4119, 0.9133, 0.5061], ["Mg", 0.1814, 0.0133, 0.8491], ["Mg", 0.5964, 0.9953, 0.8551], ["Al", 0.3376, 0.0345, 0.7133], ["Mg", 0.1993, 0.8111, 0.6914], ["O", 0.5139, 0.7723, 0.5236], ["O", 0.1588, 0.619, 0.577], ["Mg", 0.1494, 0.554, 0.6913], ["O", 0.0839, 0.7025, 0.659], ["Mg", 0.417, 0.1546, 0.8876], ["O", 0.5147, 0.1418, 0.8348], ["Mg", 0.6313, 0.7638, 0.692], ["Mg", 0.2965, 0.4294, 0.7601], ["Al", 0.0512, 0.0276, 0.5922], ["Mg", 0.3774, 0.4052, 0.6653], ["Mg", 0.0328, 0.5569, 0.6145], ["Mg", 0.5965, 0.7823, 0.5809], ["Mg", 0.2977, 0.0364, 0.572], ["O", 0.6471, 0.6662, 0.8118], ["Mg", 0.1121, 0.4793, 0.8433], ["O", 0.3464, 0.7239, 0.792], ["O", 0.3917, 0.8804, 0.4439], ["Mg", 0.53, 0.2951, 0.7287], ["O", 0.2551, 0.8676, 0.8728], ["Mg", 0.8038, 0.1661, 0.8663], ["O", 0.273, 0.0475, 0.7995], ["O", 0.6789, 0.0853, 0.6346], ["O", 0.4313, 0.5863, 0.5829], ["Mg", 0.755, 0.5767, 0.9281], ["O", 0.7188, 0.242, 0.9086], ["O", 0.8536, 0.2554, 0.6065], ["Mg", 0.1091, 0.2434, 0.9045], ["Mg", 0.1416, 0.9746, 0.7651], ["Mg", 0.6607, 0.0857, 0.9287], ["Mg", 0.8667, 0.1188, 0.5103], ["Mg", 0.0035, 0.0497, 0.686], ["Al", 0.8117, 0.5959, 0.5632], ["O", 0.735, 0.8917, 0.5917], ["O", 0.7757, 0.9724, 0.9538], ["Mg", 0.8587, 0.8699, 0.9117], ["Mg", 0.9061, 0.9464, 0.8307], ["Mg", 0.154, 0.2545, 0.6994], ["O", 0.507, 0.5233, 0.6544], ["Mg", 0.6572, 0.8174, 0.7859], ["O", 0.2435, 0.16, 0.8754], ["Mg", 0.8029, 0.635, 0.6439], ["O", 0.0381, 0.0513, 0.8094], ["O", 0.6009, 0.5397, 0.904], ["Mg", 0.3413, 0.3722, 0.4999], ["O", 0.7768, 0.33, 0.6746], ["O", 0.5359, 0.79, 0.642], ["O", 0.2631, 0.9369, 0.9524], ["Mg", 0.0732, 0.5259, 0.9234], ["O", 0.7533, 0.2009, 0.4695], ["Mg", 0.8363, 0.2188, 0.7129], ["O", 0.3215, 0.8862, 0.7273], ["Mg", 0.2502, 0.2195, 0.8161], ["Mg", 0.6302, 0.682, 0.8681], ["Al", 0.5539, 0.5375, 0.7059], ["O", 0.6358, 0.627, 0.9864], ["O", 0.1889, 0.0875, 0.7164], ["Mg", 0.7975, 0.4704, 0.7086], ["O", 0.5057, 0.2619, 0.6694], ["Mg", 0.8141, 0.0937, 0.5911], ["Mg", 0.1039, 0.9141, 0.5215], ["O", 0.0176, 0.7695, 0.5196], ["O", 0.2817, 0.5208, 0.5229], ["O", 0.1045, 0.7789, 0.7944], ["O", 0.48, 0.7538, 0.8853], ["O", 0.2989, 0.361, 0.5791], ["O", 0.0029, 0.2934, 0.9532], ["Mg", 0.8302, 0.9011, 0.7331], ["Mg", 0.9345, 0.4046, 0.4948], ["Mg", 0.8989, 0.7089, 0.4838], ["Mg", 0.6445, 0.5152, 0.792], ["O", 0.153, 0.9146, 0.5833], ["Mg", 0.1297, 0.8756, 0.9208], ["O", 0.5878, 0.3681, 0.5959], ["Mg", 0.6344, 0.059, 0.7185], ["O", 0.9939, 0.2304, 0.6816], ["Mg", 0.444, 0.0468, 0.7913], ["O", 0.9796, 0.6336, 0.7296], ["Al", 0.5033, 0.2959, 0.828], ["O", 0.9042, 0.4975, 0.9108], ["Al", 0.9183, 0.3344, 0.6479], ["Mg", 0.6052, 0.1738, 0.5016], ["O", 0.1263, 0.6109, 0.9761], ["O", 0.4796, 0.283, 0.512], ["O", 0.2617, 0.7308, 0.4829], ["Mg", 0.4098, 0.8834, 0.9206], ["O", 0.0124, 0.8946, 0.8763], ["O", 0.6422, 0.3566, 0.8144], ["O", 0.1536, 0.1468, 0.5868], ["O", 0.8338, 0.0464, 0.705], ["O", 0.4611, 0.1001, 0.7355], ["Mg", 0.3994, 0.8093, 0.8382], ["Mg", 0.8569, 0.3399, 0.9276], ["O", 0.4308, 0.1475, 0.5937], ["O", 0.9063, 0.6724, 0.5964], ["Mg", 0.1315, 0.1515, 0.5026], ["O", 0.9217, 0.4959, 0.6565], ["O", 0.6302, 0.1245, 0.9867], ["Mg", 0.1381, 0.6362, 0.5157], ["O", 0.1359, 0.121, 0.9789], ["O", 0.1726, 0.4036, 0.897], ["O", 0.6971, 0.6035, 0.6887], ["Mg", 0.5932, 0.0367, 0.5849], ["O", 0.8425, 0.8411, 0.7878], ["Mg", 0.3363, 0.3909, 0.9135], ["O", 0.8842, 0.3859, 0.4384], ["O", 0.0075, 0.5581, 0.47], ["Al", 0.4211, 0.8909, 0.6332], ["O", 0.5266, 0.9059, 0.8125], ["Mg", 0.6356, 0.6902, 0.4937], ["O", 0.8869, 0.8568, 0.4404], ["O", 0.2999, 0.798, 0.6432], ["O", 0.7417, 0.4283, 0.9632], ["Mg", 0.473, 0.6336, 0.9281], ["O", 0.2527, 0.0107, 0.5158], ["Al", 0.2829, 0.5191, 0.5795], ["O", 0.4213, 0.4414, 0.7205], ["O", 0.7783, 0.7043, 0.5275], ["O", 0.6551, 0.8905, 0.7311], ["O", 0.8812, 0.4712, 0.5447], ["O", 0.4474, 0.9263, 0.5826], ["Mg", 0.9463, 0.6976, 0.7827], ["O", 0.7891, 0.7157, 0.8934], ["O", 0.2726, 0.2557, 0.653], ["O", 0.9968, 0.8097, 0.9533], ["O", 0.095, 0.307, 0.8088], ["Al", 0.2042, 0.6704, 0.7784], ["O", 0.6379, 0.4492, 0.7399], ["O", 0.9858, 0.2523, 0.517], ["O", 0.4689, 0.2837, 0.9517], ["O", 0.9494, 0.0103, 0.552], ["O", 0.6823, 0.6057, 0.5945], ["O", 0.3832, 0.3146, 0.7949], ["Mg", 0.4035, 0.64, 0.515], ["O", 0.3866, 0.023, 0.6618], ["O", 0.517, 0.57, 0.4745], ["Mg", 0.4631, 0.2944, 0.5675], ["Al", 0.5611, 0.5134, 0.6049], ["O", 0.4997, 0.6819, 0.7207], ["O", 0.6783, 0.2054, 0.7451], ["O", 0.7464, 0.6766, 0.4508], ["O", 0.0441, 0.8839, 0.7132], ["O", 0.1547, 0.4081, 0.7244], ["O", 0.8655, 0.3635, 0.7531], ["Al", 0.7507, 0.2914, 0.7813], ["O", 0.9531, 0.0111, 0.6314], ["Mg", 0.3963, 0.6515, 0.642], ["O", 0.346, 0.5232, 0.9515], ["Al", 0.409, 0.1703, 0.6444], ["O", 0.0199, 0.034, 0.4749], ["Al", 0.1913, 0.2856, 0.6074], ["O", 0.8391, 0.1982, 0.8106], ["Al", 0.9917, 0.1982, 0.8222], ["Mg", 0.0229, 0.4388, 0.7683], ["Mg", 0.7916, 0.9481, 0.6484], ["O", 0.9532, 0.5491, 0.814], ["Al", 0.3797, 0.7475, 0.7417], ["O", 0.2645, 0.5259, 0.6418], ["Al", 0.9766, 0.748, 0.694], ["O", 0.4573, 0.3315, 0.8772], ["O", 0.2439, 0.6707, 0.7259], ["Mg", 0.1205, 0.7728, 0.8519], ["O", 0.5286, 0.03, 0.4774], ["O", 0.4591, 0.7739, 0.964], ["Mg", 0.9121, 0.6106, 0.867], ["O", 0.221, 0.2656, 0.473], ["O", 0.1934, 0.5275, 0.7947], ["O", 0.7066, 0.1112, 0.5445], ["O", 0.9695, 0.2052, 0.8748], ["Mg", 0.5957, 0.3669, 0.9149], ["O", 0.0615, 0.3713, 0.6107]]}, "structure_after_r2scan": {"lattice_angstrom": [[11.361, 0.0, 0.0], [0.0, 11.361, 0.0], [0.0, 0.0, 33.516]], "sites_fractional": [["Ge", 0.9746, 0.9759, 0.4258], ["Ge", 0.2592, 0.2819, 0.4226], ["Ge", 0.9732, 0.4993, 0.4184], ["Ge", 0.2725, 0.7663, 0.4301], ["Ge", 0.4787, 0.9932, 0.4274], ["Ge", 0.7701, 0.2638, 0.4218], ["Ge", 0.4791, 0.497, 0.4271], ["Ge", 0.7656, 0.769, 0.4096], ["Ge", 0.1208, 0.3845, 0.3804], ["Ge", 0.3707, 0.1319, 0.3844], ["Ge", 0.1285, 0.875, 0.3869], ["Ge", 0.375, 0.6314, 0.3828], ["Ge", 0.6211, 0.3787, 0.386], ["Ge", 0.8779, 0.1225, 0.3813], ["Ge", 0.6162, 0.8908, 0.3808], ["Ge", 0.8752, 0.6303, 0.3715], ["Ge", 0.0017, 0.2501, 0.339], ["Ge", 0.249, 0.0011, 0.3412], ["Ge", 0.0118, 0.7571, 0.3377], ["Ge", 0.2516, 0.5059, 0.339], ["Ge", 0.501, 0.2517, 0.3408], ["Ge", 0.7498, 0.0042, 0.3382], ["Ge", 0.5003, 0.7529, 0.3393], ["Ge", 0.7433, 0.495, 0.3381], ["Ge", 0.125, 0.125, 0.2966], ["Ge", 0.375, 0.375, 0.2966], ["Ge", 0.125, 0.625, 0.2966], ["Ge", 0.375, 0.875, 0.2966], ["Ge", 0.625, 0.125, 0.2966], ["Ge", 0.875, 0.375, 0.2966], ["Ge", 0.625, 0.625, 0.2966], ["Ge", 0.875, 0.875, 0.2966], ["Ge", 0.0, 0.0, 0.2542], ["Ge", 0.25, 0.25, 0.2542], ["Ge", 0.0, 0.5, 0.2542], ["Ge", 0.25, 0.75, 0.2542], ["Ge", 0.5, 0.0, 0.2542], ["Ge", 0.75, 0.25, 0.2542], ["Ge", 0.5, 0.5, 0.2542], ["Ge", 0.75, 0.75, 0.2542], ["Ge", 0.125, 0.375, 0.2119], ["Ge", 0.375, 0.125, 0.2119], ["Ge", 0.125, 0.875, 0.2119], ["Ge", 0.375, 0.625, 0.2119], ["Ge", 0.625, 0.375, 0.2119], ["Ge", 0.875, 0.125, 0.2119], ["Ge", 0.625, 0.875, 0.2119], ["Ge", 0.875, 0.625, 0.2119], ["Ge", 0.0, 0.25, 0.1695], ["Ge", 0.25, 0.0, 0.1695], ["Ge", 0.0, 0.75, 0.1695], ["Ge", 0.25, 0.5, 0.1695], ["Ge", 0.5, 0.25, 0.1695], ["Ge", 0.75, 0.0, 0.1695], ["Ge", 0.5, 0.75, 0.1695], ["Ge", 0.75, 0.5, 0.1695], ["Ge", 0.125, 0.125, 0.1271], ["Ge", 0.375, 0.375, 0.1271], ["Ge", 0.125, 0.625, 0.1271], ["Ge", 0.375, 0.875, 0.1271], ["Ge", 0.625, 0.125, 0.1271], ["Ge", 0.875, 0.375, 0.1271], ["Ge", 0.625, 0.625, 0.1271], ["Ge", 0.875, 0.875, 0.1271], ["Ge", 0.9983, 0.9976, 0.0838], ["Ge", 0.2543, 0.248, 0.0828], ["Ge", 0.0058, 0.4958, 0.0822], ["Ge", 0.2501, 0.7518, 0.0857], ["Ge", 0.4991, 0.9982, 0.0844], ["Ge", 0.7524, 0.2479, 0.0848], ["Ge", 0.494, 0.4983, 0.0867], ["Ge", 0.7577, 0.7456, 0.0843], ["Ge", 0.1395, 0.3765, 0.0375], ["Ge", 0.3713, 0.114, 0.0394], ["Ge", 0.122, 0.8669, 0.0421], ["Ge", 0.3772, 0.6294, 0.0445], ["Ge", 0.608, 0.3618, 0.0469], ["Ge", 0.8794, 0.1278, 0.0402], ["Ge", 0.6327, 0.876, 0.0448], ["Ge", 0.876, 0.6163, 0.0391], ["Ge", 0.0295, 0.229, 0.9984], ["Ge", 0.2257, 0.0033, 0.9978], ["Ge", 0.0183, 0.7285, 0.9964], ["Ge", 0.2481, 0.5327, 0.9952], ["Ge", 0.5082, 0.2288, 0.9988], ["Ge", 0.734, 0.0153, 0.0013], ["Ge", 0.527, 0.7321, 0.0059], ["Ge", 0.7157, 0.4994, 0.0081], ["O", 0.4917, 0.0191, 0.9053], ["O", 0.7401, 0.9992, 0.8682], ["O", 0.065, 0.6262, 0.8757], ["Mg", 0.1344, 0.7582, 0.6063], ["Mg", 0.9249, 0.3244, 0.5658], ["O", 0.358, 0.3991, 0.4384], ["O", 0.8116, 0.7904, 0.6765], ["Mg", 0.8527, 0.826, 0.5605], ["Mg", 0.643, 0.2598, 0.6334], ["Mg", 0.3962, 0.91, 0.5061], ["Mg", 0.1565, 0.009, 0.8462], ["Mg", 0.5718, 0.9945, 0.8525], ["Al", 0.3117, 0.0291, 0.7102], ["Mg", 0.174, 0.8065, 0.6889], ["O", 0.4968, 0.7671, 0.5216], ["O", 0.1351, 0.6133, 0.575], ["Mg", 0.133, 0.5475, 0.6878], ["O", 0.0593, 0.6946, 0.6575], ["Mg", 0.3913, 0.1467, 0.8844], ["O", 0.4866, 0.1373, 0.8321], ["Mg", 0.6046, 0.758, 0.6898], ["Mg", 0.2714, 0.4257, 0.7577], ["Al", 0.0277, 0.0236, 0.5895], ["Mg", 0.3555, 0.3983, 0.6623], ["Mg", 0.007, 0.5509, 0.612], ["Mg", 0.5735, 0.7769, 0.5794], ["Mg", 0.2747, 0.0315, 0.5699], ["O", 0.6244, 0.662, 0.8107], ["Mg", 0.0865, 0.4754, 0.8406], ["O", 0.3195, 0.7215, 0.79], ["O", 0.3818, 0.8754, 0.4425], ["Mg", 0.506, 0.2889, 0.7252], ["O", 0.2317, 0.8655, 0.8713], ["Mg", 0.7758, 0.1695, 0.8634], ["O", 0.2462, 0.0433, 0.7966], ["O", 0.6547, 0.0806, 0.6325], ["O", 0.4095, 0.5814, 0.5801], ["Mg", 0.7371, 0.5718, 0.9282], ["O", 0.6982, 0.2392, 0.908], ["O", 0.8289, 0.2521, 0.604], ["Mg", 0.0862, 0.2431, 0.9008], ["Mg", 0.1138, 0.9698, 0.7626], ["Mg", 0.6472, 0.0767, 0.9256], ["Mg", 0.8461, 0.1164, 0.509], ["Mg", 0.9783, 0.0443, 0.6836], ["Al", 0.7903, 0.5948, 0.561], ["O", 0.7097, 0.888, 0.5896], ["O", 0.7634, 0.9672, 0.9529], ["Mg", 0.8426, 0.863, 0.9113], ["Mg", 0.8794, 0.9461, 0.8296], ["Mg", 0.1281, 0.2498, 0.6962], ["O", 0.4839, 0.5178, 0.6518], ["Mg", 0.6318, 0.8133, 0.7842], ["O", 0.2174, 0.1549, 0.8732], ["Mg", 0.7786, 0.6313, 0.642], ["O", 0.0115, 0.0507, 0.8086], ["O", 0.5826, 0.5352, 0.9042], ["Mg", 0.3196, 0.3696, 0.4986], ["O", 0.7504, 0.3233, 0.6726], ["O", 0.5097, 0.7848, 0.6395], ["O", 0.2513, 0.9319, 0.9522], ["Mg", 0.0561, 0.5256, 0.9219], ["O", 0.7368, 0.2, 0.4676], ["Mg", 0.8117, 0.213, 0.7108], ["O", 0.2977, 0.8811, 0.7244], ["Mg", 0.223, 0.2155, 0.8131], ["Mg", 0.6108, 0.6778, 0.8671], ["Al", 0.5284, 0.5317, 0.7037], ["O", 0.634, 0.6249, 0.9867], ["O", 0.1629, 0.0818, 0.7131], ["Mg", 0.7709, 0.4653, 0.7061], ["O", 0.4804, 0.2564, 0.6662], ["Mg", 0.791, 0.0904, 0.5898], ["Mg", 0.0852, 0.9108, 0.5191], ["O", 0.0027, 0.7652, 0.5166], ["O", 0.2614, 0.5186, 0.5207], ["O", 0.0777, 0.7763, 0.7929], ["O", 0.4572, 0.7476, 0.8838], ["O", 0.2747, 0.3559, 0.5753], ["O", 0.9883, 0.2827, 0.952], ["Mg", 0.8055, 0.895, 0.731], ["Mg", 0.916, 0.4024, 0.4929], ["Mg", 0.8833, 0.7043, 0.4822], ["Mg", 0.6181, 0.5114, 0.7899], ["O", 0.1299, 0.9107, 0.581], ["Mg", 0.1143, 0.8778, 0.9195], ["O", 0.5648, 0.364, 0.5932], ["Mg", 0.6103, 0.0532, 0.7156], ["O", 0.9678, 0.2252, 0.679], ["Mg", 0.4171, 0.0405, 0.7883], ["O", 0.9494, 0.628, 0.7291], ["Al", 0.4774, 0.2919, 0.8265], ["O", 0.8873, 0.4937, 0.9103], ["Al", 0.8912, 0.3296, 0.6459], ["Mg", 0.5874, 0.1737, 0.5], ["O", 0.1146, 0.6081, 0.9761], ["O", 0.4595, 0.281, 0.5095], ["O", 0.2472, 0.7243, 0.4797], ["Mg", 0.3959, 0.8788, 0.9198], ["O", 0.9892, 0.893, 0.8756], ["O", 0.6166, 0.352, 0.8128], ["O", 0.129, 0.1434, 0.5824], ["O", 0.8082, 0.0402, 0.7025], ["O", 0.4348, 0.0953, 0.7326], ["Mg", 0.376, 0.8029, 0.8366], ["Mg", 0.8424, 0.3329, 0.9254], ["O", 0.4071, 0.1422, 0.5908], ["O", 0.8837, 0.671, 0.5944], ["Mg", 0.1128, 0.1501, 0.5021], ["O", 0.8935, 0.4905, 0.6533], ["O", 0.6197, 0.1202, 0.9847], ["Mg", 0.1213, 0.6326, 0.5136], ["O", 0.1278, 0.1165, 0.9804], ["O", 0.1525, 0.4019, 0.8954], ["O", 0.6712, 0.5986, 0.6863], ["Mg", 0.5718, 0.0298, 0.5828], ["O", 0.8158, 0.8397, 0.7869], ["Mg", 0.315, 0.3886, 0.9116], ["O", 0.873, 0.382, 0.4358], ["O", 0.993, 0.5534, 0.4682], ["Al", 0.3947, 0.8848, 0.6302], ["O", 0.5014, 0.9013, 0.8109], ["Mg", 0.6195, 0.6884, 0.4915], ["O", 0.8764, 0.8533, 0.4377], ["O", 0.274, 0.7917, 0.6402], ["O", 0.7316, 0.4234, 0.9632], ["Mg", 0.4533, 0.6289, 0.9265], ["O", 0.2349, 0.0055, 0.5134], ["Al", 0.2598, 0.5146, 0.5779], ["O", 0.3962, 0.4342, 0.7178], ["O", 0.761, 0.7033, 0.5251], ["O", 0.6299, 0.8844, 0.7291], ["O", 0.8598, 0.47, 0.5422], ["O", 0.4228, 0.9204, 0.5795], ["Mg", 0.9175, 0.694, 0.7818], ["O", 0.7693, 0.711, 0.8929], ["O", 0.2476, 0.2497, 0.6495], ["O", 0.986, 0.8053, 0.9529], ["O", 0.0697, 0.3051, 0.8071], ["Al", 0.1771, 0.6678, 0.7764], ["O", 0.6125, 0.4441, 0.738], ["O", 0.9652, 0.2501, 0.515], ["O", 0.4572, 0.288, 0.9542], ["O", 0.926, 0.0059, 0.5495], ["O", 0.659, 0.6027, 0.5915], ["O", 0.3557, 0.3143, 0.7947], ["Mg", 0.3879, 0.6332, 0.5144], ["O", 0.36, 0.0171, 0.6585], ["O", 0.5036, 0.5654, 0.473], ["Mg", 0.4404, 0.2894, 0.5652], ["Al", 0.5389, 0.5092, 0.6025], ["O", 0.4721, 0.6756, 0.7181], ["O", 0.6526, 0.1998, 0.7428], ["O", 0.7325, 0.6743, 0.4486], ["O", 0.0186, 0.8776, 0.7115], ["O", 0.1305, 0.4034, 0.7215], ["O", 0.8397, 0.3598, 0.7508], ["Al", 0.7242, 0.2882, 0.7785], ["O", 0.929, 0.0066, 0.6286], ["Mg", 0.3734, 0.6466, 0.6399], ["O", 0.3282, 0.5202, 0.9501], ["Al", 0.3842, 0.1644, 0.6414], ["O", 0.0045, 0.031, 0.4734], ["Al", 0.1674, 0.2813, 0.604], ["O", 0.8129, 0.1951, 0.8079], ["Al", 0.9646, 0.1985, 0.8202], ["Mg", 0.9958, 0.4406, 0.7648], ["Mg", 0.7673, 0.9427, 0.6464], ["O", 0.9269, 0.5457, 0.8129], ["Al", 0.3534, 0.7426, 0.7395], ["O", 0.244, 0.5193, 0.6385], ["Al", 0.9519, 0.7401, 0.6929], ["O", 0.4361, 0.3233, 0.877], ["O", 0.2174, 0.6669, 0.724], ["Mg", 0.0962, 0.7705, 0.8505], ["O", 0.514, 0.0277, 0.4763], ["O", 0.4546, 0.7688, 0.9625], ["Mg", 0.8909, 0.6055, 0.866], ["O", 0.2031, 0.2611, 0.4706], ["O", 0.1668, 0.5243, 0.7919], ["O", 0.686, 0.1076, 0.5425], ["O", 0.9408, 0.2128, 0.8729], ["Mg", 0.5753, 0.3617, 0.9141], ["O", 0.0386, 0.3675, 0.6081]]}, "definitions": "The barrier for holes is the channel's valence edge less the insulator's, and that for electrons is the insulator's conduction edge less the channel's. By our own rule, the glass's valence edge passes over one filled level for every 20 anions, which in oxides usually puts it 0.2 to 0.7 eV under the highest, and with nitrogen can put it further. Its conduction edge passes over up to as many empty levels that are spread over fewer than ten atoms.", "run_times": ["r²SCAN and HSE06 on the channel's crystal in our DFT code (8 atoms): 44 s on 16 vCPUs (Intel Xeon).", "melt, quench and vibrations of the glass with PET-MAD, 6 runs (126 atoms): 2,616 to 4,400 s each on 4 vCPUs (AMD EPYC).", "r²SCAN relaxation of the glass in our DFT code, 6 runs (126 atoms): 61 to 354 s each on 16 vCPUs (AMD EPYC, Intel Xeon).", "levels of the glass in our DFT code, once with HSE06 and twice with dielectric-dependent PBE0, 6 runs (126 atoms): 252 to 393 s each on 16 vCPUs (AMD EPYC, Intel Xeon).", "melt and quench of the insulator on the channel with PET-MAD, 10 runs (272 atoms): 838 to 3,652 s each on 16 vCPUs (AMD EPYC, Intel Xeon).", "r²SCAN relaxation of the stack in our DFT code, 10 runs (272 atoms): 237 to 518 s each on 16 vCPUs (AMD EPYC, Intel Xeon)."]}